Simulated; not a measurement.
{"formula": "LaPdBi2", "space_group": "P4/nmm", "property": "relaxed structure and formation energy", "method": {"name": "r²SCAN+rVV10", "program": "our DFT code"}, "notes": ["A learned potential took the relaxation's first steps, and DFT finished it. No distortion of lower symmetry was looked for, except any that an order of spins or orbitals brings, so the crystal may be unstable against one.", "The values with spin–orbit coupling rest on a further run, with no atom moved. All the others leave it out. In our tests on six compounds, our DFT code and VASP differed by 0.01 eV per atom on average in the coupling's effect on the formation energy.", "The hull is built from a list of measured and predicted phases of these elements, in the same method. Most of those were relaxed by a learned potential and then loosely by DFT, which in a few left the potential's cell as it was.", "In our tests the cohesive energies of 22 transition metals missed by 0.4 eV per atom on average, and a compound carries its elements' errors in proportion.", "Without spin–orbit coupling, which lowers free atoms of Tl, Pb, Bi and Po, the cohesive energy is too high.", "The states at the Fermi level are averaged over about 0.1 eV.", "A label such as Bi1 counts that element's sites, in the structure's order.", "The formation energy is relative to double hcp La, fcc Pd (ferromagnetic in r²SCAN+rVV10, unlike the real metal; the moments lower that metal by about 10 meV per Pd atom) and rhombohedral Bi.", "Our list of phases has no other structure of this formula, so none was compared."], "structure": {"origin_choice": 2, "cell": {"a": 4.667, "c": 9.945}, "sites": [["La", "2c", 0.25, 0.25, 0.2356], ["Pd", "2a", 0.75, 0.25, 0], ["Bi", "2b", 0.75, 0.25, 0.5], ["Bi", "2c", 0.25, 0.25, 0.8461]], "relaxed_in": "r²SCAN+rVV10", "before_relaxation": {"source": "a calculated one from the Alexandria database", "space_group": "P4/nmm", "origin_choice": 2, "cell": {"a": 4.718, "c": 9.956}, "sites": [["La", "2c", 0.25, 0.25, 0.2324], ["Pd", "2a", 0.75, 0.25, 0], ["Bi", "2b", 0.75, 0.25, 0.5], ["Bi", "2c", 0.25, 0.25, 0.8405]]}}, "values": {"formation_energy_eV_per_atom": -0.82, "energy_above_hull_meV_per_atom": 4, "cohesive_energy_eV_per_atom": 4.26, "band_gap_eV": 0.0, "states_at_fermi_level_per_eV_per_atom": 0.67, "unenhanced_sommerfeld_coefficient_mJ_per_K2_per_mol_of_atoms": 1.59, "density_g_per_cm3": 10.17, "volume_Å3_per_atom": 27.08, "magnetic_order": "none", "formation_energy_with_spin_orbit_eV_per_atom": -0.809, "band_gap_with_spin_orbit_eV": 0.0, "states_at_fermi_level_with_spin_orbit_per_eV_per_atom": 0.6, "dimensions_of_bonding": 3, "is_polar": false, "nearest_neighbours_Å": {"Pd–Bi": 2.79, "Bi–Bi": 3.3, "La–Pd": 3.31}, "neighbours": {"La": "4 Pd at 3.31 Å and 8 Bi (4 at 3.40 and 4 at 3.52 Å) [1 more Bi at 3.87 Å]", "Pd": "4 Bi at 2.79 Å, 4 Pd at 3.30 Å and 4 La at 3.31 Å", "Bi1": "4 Bi at 3.30 Å and 4 La at 3.52 Å", "Bi2": "4 Pd at 2.79 Å and 4 La at 3.40 Å [1 more La at 3.87 Å]"}, "lowest_mixture_of_other_formulas": [{"formula": "LaPdBi", "space_group": "F-43m", "share_of_atoms": 0.5, "formation_energy_eV_per_atom": -1.094, "structure_is_from": "the Materials Project"}, {"formula": "LaBi2", "space_group": "C2/m", "share_of_atoms": 0.25, "formation_energy_eV_per_atom": -0.887, "structure_is_from": "our own calculations"}, {"formula": "PdBi2", "space_group": "Fm-3m", "share_of_atoms": 0.25, "formation_energy_eV_per_atom": -0.222, "structure_is_from": "Alexandria"}], "energy_above_that_mixture_meV_per_atom": 4}, "notes_on_the_results": {"notes": ["The PdBi₂ in the mixture lies 8 meV per atom below a measured form, which is in space group C2/m (COD 9012855).", "The relaxed crystal is itself among the listed phases, one built by analogy.", "No lower state came from starting with parallel or opposed spins."], "on_the_method": {"known_error": "On compounds with a large volume per atom in our tests, it missed measured formation enthalpies by 0.06 eV per atom and volumes by 1.7% on average. Its competing phases and elements may have used any of our builds. Put on one zero, their energies agreed within 0.13 meV per atom in nine of ten, but about one magnetic run in fifty ended in another state."}}, "run_times": {"relaxation_and_ground_state": ["The learned potential PET-MAD, first guess at the structure, which DFT may not use (8 atoms): 11 s on 4 vCPUs (AMD EPYC).", "Our DFT code, r²SCAN+rVV10 single point, 7 runs (8 atoms): from 10 s (144 k-points, light settings) to 21 s (144 k-points, spin-polarised, light settings) on 4 vCPUs (AMD EPYC), summing to 1.8 min.", "Our DFT code, r²SCAN+rVV10 single point, 3 runs (16 atoms, 72 k-points, spin-polarised, light settings): 11 to 14 s each on 16 vCPUs (AMD EPYC), summing to 38 s.", "Our DFT code, r²SCAN+rVV10 relaxation, 2 runs (8 atoms): 11 s (192 k-points, 6 steps) and 13 s (432 k-points, 4 steps) on 16 vCPUs (AMD EPYC).", "Our DFT code, r²SCAN+rVV10 single point with band energies (8 atoms, 196 k-points, bands at 121 k-points): 8 s on 16 vCPUs (AMD EPYC).", "Our DFT code, r²SCAN+rVV10 single point with density of states (8 atoms, 72 k-points, 576-point k-mesh for the density of states): 16 s on 4 vCPUs (AMD EPYC).", "Our DFT code, r²SCAN+rVV10+SOC single point with density of states (8 atoms, 72 k-points, 576-point k-mesh for the density of states): 17 s on 16 vCPUs (AMD EPYC).", "Together these used 32 vCPU-minutes."]}}